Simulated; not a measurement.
{"formula": "La3NiInS7", "space_group": "P6_3", "property": "altermagnetism and spin splitting", "method": {"name": "r²SCAN", "program": "dft", "known_error": "Its classing of a given order agreed with a second analysis for all 137 antiferromagnets in our tests, and r²SCAN overstated the largest splitting by 40% in the one metal that we set against photoemission (Yang et al., arXiv:2405.12575)."}, "notes": ["A mean splitting is over a k-mesh with points where symmetry allows no splitting, which in our tests made it typically 5% too low, and can hide most of a small one.", "The remaining notes are on the crystal's structure and ground state.", "r²SCAN can choose the wrong magnetic order, or give one to a crystal that really has none."], "caution": "The crystal's structure or ground state is in some doubt; see the notes after the results.", "values": {"is_altermagnet": true, "largest_spin_moment_within_a_sphere_μB": 1.41, "wave_type": "g", "mean_splitting_in_the_top_1_eV_of_filled_states_eV": 0.015, "mean_splitting_in_the_bottom_1_eV_of_empty_states_eV": 0.006, "largest_splitting_in_those_filled_states_eV": 0.08, "is_clearly_below_other_sorts_of_order": false, "best_other_order_less_best_altermagnet_meV_per_magnetic_atom": 0.0}, "structure": {"cell": {"a": 10.111, "c": 6.391}, "sites": [["La", "6c", 0.1541, 0.3734, 0], ["Ni", "2a", 0, 0, 0.3247], ["In", "2b", "1/3", "2/3", 0.4296], ["S", "2b", "1/3", "2/3", 0.806], ["S", "6c", 0.0809, 0.5642, 0.2648], ["S", "6c", 0.0939, 0.2203, 0.5874]], "relaxed_in": "r²SCAN", "starting_structure": "a measured one from the Crystallography Open Database"}, "ground_state": {"method": "r²SCAN", "program": "dft", "energy_above_hull_meV_per_atom": 8, "magnetic_order": "antiferromagnetic"}, "notes_on_the_results": {"notes": ["In the calculated order, spins are opposed in all of the Ni–Ni pairs at 3.20 Å. The real crystal's pattern can be another.", "It is an altermagnet, of g-wave type. No translation or inversion takes one spin's atoms to the other's, but a sixfold screw rotation does. So the two spins' bands are split, with a sign that changes across four surfaces through Γ. Of the orders that were searched, the best that isn't an altermagnet lies within 0.5 meV per Ni of it, which is too close to rank. That compares the best order of each sort on the structure and k-points of the search's rougher runs, and so leaves out what each gains by relaxing. Some planes of its magnetic atoms lie 8.8 Å apart, and with the spins reversed in every other period across those it would be no altermagnet. With no atom moved, that order lies within 0.5 meV per Ni of it, which is too close to rank. The energy that is given for the best other order counts that one too.", "The splittings leave out spin–orbit coupling, and are between each band and the same band of the other spin at its k-point. The largest splitting found in the top 1 eV of the filled states is 0.080 eV, between −0.08 and −0.01 eV from the valence top, at a point near k = (0.25, 0.08, 0.29). Bands are paired in order of energy, which understates a splitting where they cross. Here k is in the reciprocal axes of the conventional cell.", "The remaining notes are on the crystal's structure and ground state.", "Without a U, the gap in r²SCAN of a compound with moments on an open d shell can be several times too narrow."]}, "run_times": {"this_property": ["r²SCAN single point, 2 runs (spin-polarised): 29 s (24 atoms, 4×4×4 k-mesh) and 67 s (48 atoms, 32 k-points) on 16 vCPUs (AMD EPYC)."]}}